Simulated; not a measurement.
{"series": "on hydroxylated monoclinic HfO₂(-111), with 2.3 terminal OH, 2.3 bridging OH and 2.3 H₂O per nm²: HfL₄ binds at O–H and loses L as HL", "what_changes": "the ligand L", "about": "These values are gathered from the members' own records, and the series may have further members that aren't given here. A pair of members is compared in the methods that have both. The methods disagree on it if two put it in opposite orders, each by more than any stated margin, and it's otherwise too close to tell if one is within that margin. Signs are counted likewise. A percentage is null where the mean size is within the margin. Agreement between methods doesn't show that they're right.", "quantities": [{"quantity": "the barrier from the lowest earlier minimum on the surface to the saddle, in eV", "methods_and_checks": ["Plane-wave PAW DFT on slabs in VASP 6.6.1, with no zero-point terms. A learned potential proposed the structures, r²SCAN+rVV10 converged them, and any other method is a single point on those. This sort of step missed our check against measurements. Against 4 measured apparent activation energies, of silanes with silica's OH and of water with Al–CH₃, with zero-point terms added, r²SCAN+rVV10 was off by 0.27 eV on average (31% of their mean size), and too low in 2. On the same structures the error was 0.26 eV (30%) in HSE06-D3(BJ), 0.28 eV (33%) in rev-vdW-DF2, 0.48 eV (56%) in RPBE. Of 5 differences over 0.3 eV between those cases, r²SCAN+rVV10 had the right sign in 3, and was off by 0.45 eV (55%) on average. One reference was measured in supercritical CO₂, and one is our slope through two measured rates. No barrier of a metal precursor, or on a nitride, was checked. As a rough test of energies, one molecule's ligand exchanges in r²SCAN+rVV10 released this share of a whole cycle's measured heat, which includes the film's condensation: 72% for Al₂O₃. These checks, and any counts of repeated searches, are from calculations in our DFT code, another code. On our DFT code's structures for 81 cases, VASP's barriers and energies differed from that code's by a mean 0.016 eV in r²SCAN+rVV10 (1.4% of their mean size), by 0.009 eV or less in HSE06-D3(BJ) and RPBE (under 1%), and by 0.031 eV in rev-vdW-DF2 (3%). In the 38 quickest of 64 cases that were repeated whole, r²SCAN+rVV10's values differed by a median 0.013 eV (1%). But three of those searches ended with another path or site, and had values up to fourfold, or 1.5 eV, apart. RPBE has no dispersion term, so can put a state that dispersion binds, as it does a large adsorbed molecule, far too high. The methods' agreement is therefore also counted without it."], "members": [{"member": "Cl", "note": "Only a part of the step has a saddle."}, {"member": "NEtMe", "note": "Its own record lists a doubt. Its largest rise ends at a product far above its lowest.", "r²SCAN+rVV10": 0.07, "HSE06-D3(BJ)": 0.07, "rev-vdW-DF2": 0.09, "RPBE": 0.25}, {"member": "NMe₂", "note": "Its own record lists a doubt. Its largest rise ends at a product far above its lowest.", "r²SCAN+rVV10": 0.01, "HSE06-D3(BJ)": 0.0, "rev-vdW-DF2": -0.01, "RPBE": 0.0}], "agreement": {"margin": 0.03, "all methods but RPBE": {"on_each_member's_sign": {"agree": 1, "disagree": 0, "too_close_to_tell": 1}, "on_each_pair's_order": {"agree": 1, "disagree": 0}}, "all methods": {"on_each_member's_sign": {"agree": 1, "disagree": 0, "too_close_to_tell": 1}, "on_each_pair's_order": {"agree": 1, "disagree": 0}}, "HSE06-D3(BJ) against r²SCAN+rVV10": {"on_each_member's_sign": {"agree": 1, "disagree": 0, "too_close_to_tell": 1}, "on_each_pair's_order": {"agree": 1, "disagree": 0}, "mean_difference": -0.005, "mean_absolute_difference_as_percent_of_the_mean_size": 12.5, "mean_absolute_difference_in_changes_between_members_as_percent_of_their_mean_size": 16.7}, "rev-vdW-DF2 against r²SCAN+rVV10": {"on_each_member's_sign": {"agree": 1, "disagree": 0, "too_close_to_tell": 1}, "on_each_pair's_order": {"agree": 1, "disagree": 0}, "mean_difference": 0.0, "mean_absolute_difference_as_percent_of_the_mean_size": 50.0, "mean_absolute_difference_in_changes_between_members_as_percent_of_their_mean_size": 66.7}, "RPBE against r²SCAN+rVV10": {"on_each_member's_sign": {"agree": 1, "disagree": 0, "too_close_to_tell": 1}, "on_each_pair's_order": {"agree": 1, "disagree": 0}, "mean_difference": 0.085, "mean_absolute_difference_as_percent_of_the_mean_size": 237.5, "mean_absolute_difference_in_changes_between_members_as_percent_of_their_mean_size": 316.7}}}, {"quantity": "the largest rise on the whole way from the reactants to the products, any desorption included, in eV", "methods_and_checks": ["Plane-wave PAW DFT on slabs in VASP 6.6.1, with no zero-point terms. A learned potential proposed the structures, r²SCAN+rVV10 converged them, and any other method is a single point on those. This sort of step missed our check against measurements. Against 4 measured apparent activation energies, of silanes with silica's OH and of water with Al–CH₃, with zero-point terms added, r²SCAN+rVV10 was off by 0.27 eV on average (31% of their mean size), and too low in 2. On the same structures the error was 0.26 eV (30%) in HSE06-D3(BJ), 0.28 eV (33%) in rev-vdW-DF2, 0.48 eV (56%) in RPBE. Of 5 differences over 0.3 eV between those cases, r²SCAN+rVV10 had the right sign in 3, and was off by 0.45 eV (55%) on average. One reference was measured in supercritical CO₂, and one is our slope through two measured rates. No barrier of a metal precursor, or on a nitride, was checked. As a rough test of energies, one molecule's ligand exchanges in r²SCAN+rVV10 released this share of a whole cycle's measured heat, which includes the film's condensation: 72% for Al₂O₃. These checks, and any counts of repeated searches, are from calculations in our DFT code, another code. On our DFT code's structures for 81 cases, VASP's barriers and energies differed from that code's by a mean 0.016 eV in r²SCAN+rVV10 (1.4% of their mean size), by 0.009 eV or less in HSE06-D3(BJ) and RPBE (under 1%), and by 0.031 eV in rev-vdW-DF2 (3%). In the 38 quickest of 64 cases that were repeated whole, r²SCAN+rVV10's values differed by a median 0.013 eV (1%). But three of those searches ended with another path or site, and had values up to fourfold, or 1.5 eV, apart. RPBE has no dispersion term, so can put a state that dispersion binds, as it does a large adsorbed molecule, far too high. The methods' agreement is therefore also counted without it."], "members": [{"member": "Cl", "note": "Its own record lists a doubt. Its largest rise ends at a product far above its lowest.", "r²SCAN+rVV10": 2.01, "HSE06-D3(BJ)": 2.03, "rev-vdW-DF2": 1.83, "RPBE": 1.17}, {"member": "NEtMe", "note": "Its own record lists a doubt. Its largest rise ends at a product far above its lowest.", "r²SCAN+rVV10": 0.9, "HSE06-D3(BJ)": 0.7, "rev-vdW-DF2": 0.81, "RPBE": 1.27}, {"member": "NMe₂", "note": "Its own record lists a doubt. Its largest rise ends at a product far above its lowest.", "r²SCAN+rVV10": 0.58, "HSE06-D3(BJ)": 0.44, "rev-vdW-DF2": 0.44, "RPBE": 2.58}], "agreement": {"margin": 0.03, "all methods but RPBE": {"on_each_member's_sign": {"agree": 3, "disagree": 0}, "on_each_pair's_order": {"agree": 3, "disagree": 0}}, "all methods": {"on_each_member's_sign": {"agree": 3, "disagree": 0}, "on_each_pair's_order": {"agree": 0, "disagree": 3}}, "HSE06-D3(BJ) against r²SCAN+rVV10": {"on_each_member's_sign": {"agree": 3, "disagree": 0}, "on_each_pair's_order": {"agree": 3, "disagree": 0}, "mean_difference": -0.107, "mean_absolute_difference_as_percent_of_the_mean_size": 10.3, "mean_absolute_difference_in_changes_between_members_as_percent_of_their_mean_size": 15.4}, "rev-vdW-DF2 against r²SCAN+rVV10": {"on_each_member's_sign": {"agree": 3, "disagree": 0}, "on_each_pair's_order": {"agree": 3, "disagree": 0}, "mean_difference": -0.137, "mean_absolute_difference_as_percent_of_the_mean_size": 11.7, "mean_absolute_difference_in_changes_between_members_as_percent_of_their_mean_size": 6.3}, "RPBE against r²SCAN+rVV10": {"on_each_member's_sign": {"agree": 3, "disagree": 0}, "on_each_pair's_order": {"agree": 0, "disagree": 3}, "mean_difference": 0.51, "mean_absolute_difference_as_percent_of_the_mean_size": 92.0, "mean_absolute_difference_in_changes_between_members_as_percent_of_their_mean_size": 198.6}}}, {"quantity": "the saddle's energy from the gas, in eV", "methods_and_checks": ["Plane-wave PAW DFT on slabs in VASP 6.6.1, with no zero-point terms. A learned potential proposed the structures, r²SCAN+rVV10 converged them, and any other method is a single point on those. This sort of step missed our check against measurements. Against 4 measured apparent activation energies, of silanes with silica's OH and of water with Al–CH₃, with zero-point terms added, r²SCAN+rVV10 was off by 0.27 eV on average (31% of their mean size), and too low in 2. On the same structures the error was 0.26 eV (30%) in HSE06-D3(BJ), 0.28 eV (33%) in rev-vdW-DF2, 0.48 eV (56%) in RPBE. Of 5 differences over 0.3 eV between those cases, r²SCAN+rVV10 had the right sign in 3, and was off by 0.45 eV (55%) on average. One reference was measured in supercritical CO₂, and one is our slope through two measured rates. No barrier of a metal precursor, or on a nitride, was checked. As a rough test of energies, one molecule's ligand exchanges in r²SCAN+rVV10 released this share of a whole cycle's measured heat, which includes the film's condensation: 72% for Al₂O₃. These checks, and any counts of repeated searches, are from calculations in our DFT code, another code. On our DFT code's structures for 81 cases, VASP's barriers and energies differed from that code's by a mean 0.016 eV in r²SCAN+rVV10 (1.4% of their mean size), by 0.009 eV or less in HSE06-D3(BJ) and RPBE (under 1%), and by 0.031 eV in rev-vdW-DF2 (3%). In the 38 quickest of 64 cases that were repeated whole, r²SCAN+rVV10's values differed by a median 0.013 eV (1%). But three of those searches ended with another path or site, and had values up to fourfold, or 1.5 eV, apart. RPBE has no dispersion term, so can put a state that dispersion binds, as it does a large adsorbed molecule, far too high. The methods' agreement is therefore also counted without it."], "members": [{"member": "Cl", "note": "Only a part of the step has a saddle."}, {"member": "NEtMe", "note": "Its own record lists a doubt. Its largest rise ends at a product far above its lowest.", "r²SCAN+rVV10": -1.49, "HSE06-D3(BJ)": -1.57, "rev-vdW-DF2": -1.14, "RPBE": 1.27}, {"member": "NMe₂", "note": "Its own record lists a doubt. Its largest rise ends at a product far above its lowest.", "r²SCAN+rVV10": -1.86, "HSE06-D3(BJ)": -1.88, "rev-vdW-DF2": -1.2, "RPBE": 2.57}], "agreement": {"margin": 0.03, "all methods but RPBE": {"on_each_member's_sign": {"agree": 2, "disagree": 0}, "on_each_pair's_order": {"agree": 1, "disagree": 0}}, "all methods": {"on_each_member's_sign": {"agree": 0, "disagree": 2}, "on_each_pair's_order": {"agree": 0, "disagree": 1}}, "HSE06-D3(BJ) against r²SCAN+rVV10": {"on_each_member's_sign": {"agree": 2, "disagree": 0}, "on_each_pair's_order": {"agree": 1, "disagree": 0}, "mean_difference": -0.05, "mean_absolute_difference_as_percent_of_the_mean_size": 3.0, "mean_absolute_difference_in_changes_between_members_as_percent_of_their_mean_size": 16.2}, "rev-vdW-DF2 against r²SCAN+rVV10": {"on_each_member's_sign": {"agree": 2, "disagree": 0}, "on_each_pair's_order": {"agree": 1, "disagree": 0}, "mean_difference": 0.505, "mean_absolute_difference_as_percent_of_the_mean_size": 30.1, "mean_absolute_difference_in_changes_between_members_as_percent_of_their_mean_size": 83.8}, "RPBE against r²SCAN+rVV10": {"on_each_member's_sign": {"agree": 0, "disagree": 2}, "on_each_pair's_order": {"agree": 0, "disagree": 1}, "mean_difference": 3.59, "mean_absolute_difference_as_percent_of_the_mean_size": 214.6, "mean_absolute_difference_in_changes_between_members_as_percent_of_their_mean_size": 451.4}}}, {"quantity": "the adsorption energy, in eV", "methods_and_checks": ["Plane-wave PAW DFT on slabs in VASP 6.6.1, with no zero-point terms. A learned potential proposed the structures, r²SCAN+rVV10 converged them, and any other method is a single point on those. This sort of step missed our check against measurements. Against 4 measured apparent activation energies, of silanes with silica's OH and of water with Al–CH₃, with zero-point terms added, r²SCAN+rVV10 was off by 0.27 eV on average (31% of their mean size), and too low in 2. On the same structures the error was 0.26 eV (30%) in HSE06-D3(BJ), 0.28 eV (33%) in rev-vdW-DF2, 0.48 eV (56%) in RPBE. Of 5 differences over 0.3 eV between those cases, r²SCAN+rVV10 had the right sign in 3, and was off by 0.45 eV (55%) on average. One reference was measured in supercritical CO₂, and one is our slope through two measured rates. No barrier of a metal precursor, or on a nitride, was checked. As a rough test of energies, one molecule's ligand exchanges in r²SCAN+rVV10 released this share of a whole cycle's measured heat, which includes the film's condensation: 72% for Al₂O₃. These checks, and any counts of repeated searches, are from calculations in our DFT code, another code. On our DFT code's structures for 81 cases, VASP's barriers and energies differed from that code's by a mean 0.016 eV in r²SCAN+rVV10 (1.4% of their mean size), by 0.009 eV or less in HSE06-D3(BJ) and RPBE (under 1%), and by 0.031 eV in rev-vdW-DF2 (3%). In the 38 quickest of 64 cases that were repeated whole, r²SCAN+rVV10's values differed by a median 0.013 eV (1%). But three of those searches ended with another path or site, and had values up to fourfold, or 1.5 eV, apart. RPBE has no dispersion term, so can put a state that dispersion binds, as it does a large adsorbed molecule, far too high. The methods' agreement is therefore also counted without it."], "members": [{"member": "Cl", "note": "Its own record lists a doubt. In its adsorbed state a bond of the surface's own has already changed. Its largest rise ends at a product far above its lowest.", "r²SCAN+rVV10": -2.89, "HSE06-D3(BJ)": -3.0, "rev-vdW-DF2": -2.37, "RPBE": -0.48}, {"member": "NEtMe", "note": "Its own record lists a doubt. In its adsorbed state a bond of the surface's own has already changed. Its largest rise ends at a product far above its lowest.", "r²SCAN+rVV10": -1.56, "HSE06-D3(BJ)": -1.64, "rev-vdW-DF2": -1.23, "RPBE": 1.02}, {"member": "NMe₂", "note": "Its own record lists a doubt. In its adsorbed state a bond of the surface's own has already changed. Its largest rise ends at a product far above its lowest.", "r²SCAN+rVV10": -1.88, "HSE06-D3(BJ)": -1.88, "rev-vdW-DF2": -1.19, "RPBE": 2.58}], "agreement": {"margin": 0.03, "all methods but RPBE": {"on_each_member's_sign": {"agree": 3, "disagree": 0}, "on_each_pair's_order": {"agree": 2, "disagree": 1}}, "all methods": {"on_each_member's_sign": {"agree": 1, "disagree": 2}, "on_each_pair's_order": {"agree": 2, "disagree": 1}}, "HSE06-D3(BJ) against r²SCAN+rVV10": {"on_each_member's_sign": {"agree": 3, "disagree": 0}, "on_each_pair's_order": {"agree": 3, "disagree": 0}, "mean_difference": -0.0633, "mean_absolute_difference_as_percent_of_the_mean_size": 3.0, "mean_absolute_difference_in_changes_between_members_as_percent_of_their_mean_size": 8.3}, "rev-vdW-DF2 against r²SCAN+rVV10": {"on_each_member's_sign": {"agree": 3, "disagree": 0}, "on_each_pair's_order": {"agree": 2, "disagree": 1}, "mean_difference": 0.513, "mean_absolute_difference_as_percent_of_the_mean_size": 24.3, "mean_absolute_difference_in_changes_between_members_as_percent_of_their_mean_size": 27.1}, "RPBE against r²SCAN+rVV10": {"on_each_member's_sign": {"agree": 1, "disagree": 2}, "on_each_pair's_order": {"agree": 2, "disagree": 1}, "mean_difference": 3.15, "mean_absolute_difference_as_percent_of_the_mean_size": 149.3, "mean_absolute_difference_in_changes_between_members_as_percent_of_their_mean_size": 154.1}}}, {"quantity": "the reaction energy, in eV", "methods_and_checks": ["Plane-wave PAW DFT on slabs in VASP 6.6.1, with no zero-point terms. A learned potential proposed the structures, r²SCAN+rVV10 converged them, and any other method is a single point on those. This sort of step missed our check against measurements. Against 4 measured apparent activation energies, of silanes with silica's OH and of water with Al–CH₃, with zero-point terms added, r²SCAN+rVV10 was off by 0.27 eV on average (31% of their mean size), and too low in 2. On the same structures the error was 0.26 eV (30%) in HSE06-D3(BJ), 0.28 eV (33%) in rev-vdW-DF2, 0.48 eV (56%) in RPBE. Of 5 differences over 0.3 eV between those cases, r²SCAN+rVV10 had the right sign in 3, and was off by 0.45 eV (55%) on average. One reference was measured in supercritical CO₂, and one is our slope through two measured rates. No barrier of a metal precursor, or on a nitride, was checked. As a rough test of energies, one molecule's ligand exchanges in r²SCAN+rVV10 released this share of a whole cycle's measured heat, which includes the film's condensation: 72% for Al₂O₃. These checks, and any counts of repeated searches, are from calculations in our DFT code, another code. On our DFT code's structures for 81 cases, VASP's barriers and energies differed from that code's by a mean 0.016 eV in r²SCAN+rVV10 (1.4% of their mean size), by 0.009 eV or less in HSE06-D3(BJ) and RPBE (under 1%), and by 0.031 eV in rev-vdW-DF2 (3%). In the 38 quickest of 64 cases that were repeated whole, r²SCAN+rVV10's values differed by a median 0.013 eV (1%). But three of those searches ended with another path or site, and had values up to fourfold, or 1.5 eV, apart. RPBE has no dispersion term, so can put a state that dispersion binds, as it does a large adsorbed molecule, far too high. The methods' agreement is therefore also counted without it."], "members": [{"member": "Cl", "note": "Its own record lists a doubt. Its largest rise ends at a product far above its lowest.", "r²SCAN+rVV10": -2.0, "HSE06-D3(BJ)": -2.16, "rev-vdW-DF2": -1.62, "RPBE": -0.32}, {"member": "NEtMe", "note": "Its own record lists a doubt. Its largest rise ends at a product far above its lowest.", "r²SCAN+rVV10": -2.51, "HSE06-D3(BJ)": -2.53, "rev-vdW-DF2": -1.96, "RPBE": 0.35}, {"member": "NMe₂", "note": "Its own record lists a doubt. Its largest rise ends at a product far above its lowest.", "r²SCAN+rVV10": -3.02, "HSE06-D3(BJ)": -3.11, "rev-vdW-DF2": -2.53, "RPBE": -0.31}], "agreement": {"margin": 0.03, "all methods but RPBE": {"on_each_member's_sign": {"agree": 3, "disagree": 0}, "on_each_pair's_order": {"agree": 3, "disagree": 0}}, "all methods": {"on_each_member's_sign": {"agree": 2, "disagree": 1}, "on_each_pair's_order": {"agree": 1, "disagree": 1, "too_close_to_tell": 1}}, "HSE06-D3(BJ) against r²SCAN+rVV10": {"on_each_member's_sign": {"agree": 3, "disagree": 0}, "on_each_pair's_order": {"agree": 3, "disagree": 0}, "mean_difference": -0.09, "mean_absolute_difference_as_percent_of_the_mean_size": 3.6, "mean_absolute_difference_in_changes_between_members_as_percent_of_their_mean_size": 13.7}, "rev-vdW-DF2 against r²SCAN+rVV10": {"on_each_member's_sign": {"agree": 3, "disagree": 0}, "on_each_pair's_order": {"agree": 3, "disagree": 0}, "mean_difference": 0.473, "mean_absolute_difference_as_percent_of_the_mean_size": 18.9, "mean_absolute_difference_in_changes_between_members_as_percent_of_their_mean_size": 16.7}, "RPBE against r²SCAN+rVV10": {"on_each_member's_sign": {"agree": 2, "disagree": 1}, "on_each_pair's_order": {"agree": 1, "disagree": 1, "too_close_to_tell": 1}, "mean_difference": 2.42, "mean_absolute_difference_as_percent_of_the_mean_size": 96.3, "mean_absolute_difference_in_changes_between_members_as_percent_of_their_mean_size": 115.7}}}]}